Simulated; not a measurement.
{"formula": "Na15Sn4", "space_group": "I-43d", "property": "optical response and colour of a metal", "method": {"name": "r²SCAN", "program": "dft", "known_error": "In our tests on 21 metals, its reflectance near 633 nm missed the measured one by 4 percentage points in the median, but by 19 to 28 in copper, TiN and AuAl₂, and in an earlier test by 38 in VN."}, "notes": ["The spectrum is that of independent particles, without local fields or spin–orbit coupling. The free electrons' damping isn't calculated, but taken as 0.1 eV. The transitions between bands are smeared by 0.1 eV, and their lifetimes, which would smooth peaks and dips, are left out.", "A reflectance is a flat surface's at normal incidence, and the colour is that of its mirror reflection in daylight. They and ε are means over polarisations. The film is free-standing and has that mean ε, and the sunlight is AM1.5G. The sphere is far smaller than the wavelength, and a value for a range is a mean over photon energy. The dip is the lowest clear local minimum from 390 to 750 nm, and its place is only rough.", "The lowest plasmon is taken as the first energy at which ε₁ rises through zero with an ε₂ under 2, or under 5 if that zero is sharp. The strongest peak of energy loss can lie far higher. Over 8 eV ε₁ often grazes zero, so the plasmon can be many eV wide, and another zero could have counted. Its energy hasn't been tested against measurement."], "structure": {"cell": {"a": 13.066}, "sites": [["Na", "12a", 0.375, 0, 0.25], ["Na", "48e", 0.039, 0.3755, 0.151], ["Sn", "16c", 0.2078, 0.2078, 0.2078]], "relaxed_in": "r²SCAN", "starting_structure": "a measured one from the Crystallography Open Database"}, "values": {"unscreened_plasma_energy_of_free_electrons_eV": 0.98, "lowest_plasmon_eV": 8.89, "interband_onset_eV": null, "reflectance_percent": {"450 nm": 46, "550 nm": 52, "633 nm": 49, "650 nm": 49}, "permittivity_at_633_nm": {"ε1": 0.83, "ε2": 16}, "dip_in_reflectance": {"wavelength_nm": 460, "reflectance_percent": 45}, "interband_ε2": {"0.5 eV": 12, "0.75 eV": 5.8, "1 eV": 12, "1.25 eV": 18, "1.5 eV": 24, "2 eV": 16, "3 eV": 9.4, "5 eV": 2.0}, "colour_CIELAB": {"L*": 77, "a*": -3, "b*": 4, "C*": 5}, "sunlight_absorbed_by_an_opaque_piece_percent": 52, "daylight_through_a_10_nm_film_percent": 31, "absorption_of_a_small_sphere_in_water_um2_per_um3": {"400 to 700 nm": 22, "700 to 1350 nm": 4.5}, "mean_interband_ε2_from_800_to_2500_nm": 14}, "ground_state": {"method": "r²SCAN", "program": "dft", "energy_above_hull_meV_per_atom": 0, "magnetic_order": "none"}, "notes_on_the_results": {"notes": ["The mean ε₁ first rises through zero at 0.37 eV, but with an ε₂ of 17 that is too damped to count as a plasmon. The lowest zero that is sharp, or has little loss, is the plasmon at 8.89 eV.", "Up to 8 eV, the mean ε₂ of the transitions between bands has a local peak of 24 at 1.5 eV. It is already over 1 at 0.3 eV, the lowest energy that is looked at, so no onset is given. A clear window, in which it stays under 1 just above the plasmon, is looked for only where the plasmon lies under 5 eV.", "The absorption of a small sphere of it in water has no strong, clear peak between 0.5 and 5 eV, but rises to 227 μm² per μm³ by 5 eV. The sphere's plasmon needs ε₁ near −3.5 and a small ε₂."]}, "run_times": {"this_property": ["r²SCAN single point with independent-particle optics (38 atoms, 4×4×4 k-mesh, 492 bands, k·p interpolation between the k-points): 2.0 min on 16 vCPUs (Intel Xeon)."]}}